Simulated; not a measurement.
{"formula": "Sr2YOsO6", "space_group": "P2_1/c", "property": "altermagnetism and spin splitting", "method": {"name": "r²SCAN", "program": "dft", "known_error": "Its classing of a given order agreed with a second analysis for all 137 antiferromagnets in our tests, and r²SCAN overstated the largest splitting by 40% in the one metal that we set against photoemission (Yang et al., arXiv:2405.12575)."}, "notes": ["These values belong to the calculated collinear order, which may well not be the real one, and another order would have others.", "A mean splitting is over a k-mesh with points where symmetry allows no splitting, which in our tests made it typically 5% too low, and can hide most of a small one.", "The remaining notes are on the crystal's structure and ground state.", "The magnetic orders were compared without spin–orbit coupling, which is strong on Os, and can change which is lowest.", "r²SCAN can choose the wrong magnetic order, or give one to a crystal that really has none."], "caution": "Some of these results are doubtful; see the notes after them.", "values": {"is_altermagnet": true, "largest_spin_moment_within_a_sphere_μB": 1.37, "wave_type": "d", "mean_splitting_in_the_top_1_eV_of_filled_states_eV": 0.01, "mean_splitting_in_the_bottom_1_eV_of_empty_states_eV": 0.01, "largest_splitting_in_those_filled_states_eV": 0.052, "is_clearly_below_other_sorts_of_order": false, "best_other_order_less_best_altermagnet_meV_per_magnetic_atom": -0.5}, "measured": ["Measured: ordered moment 1.91 μB (for Os, by neutron diffraction).", "Measured: ordered moment 1.91 μB (powder, for Os, neutron diffraction)."], "structure": {"cell": {"a": 5.779, "b": 5.825, "c": 9.997, "beta": 125}, "sites": [["Sr", "4e", 0.2581, 0.0337, 0.7507], ["Y", "2a", 0, 0, 0], ["Os", "2d", 0.5, 0, 0.5], ["O", "4e", 0.1945, 0.0176, 0.2661], ["O", "4e", 0.2675, 0.6996, 0.0371], ["O", "4e", 0.3421, 0.2292, 0.0389]], "relaxed_in": "r²SCAN", "starting_structure": "a calculated one from the Materials Project"}, "ground_state": {"method": "r²SCAN", "program": "dft", "energy_above_hull_meV_per_atom": 0, "magnetic_order": "antiferromagnetic"}, "notes_on_the_results": {"notes": ["In the calculated order, spins are opposed in 2/3 of the Os–Os pairs at 5.78 Å and in all at 5.81 Å. The real crystal's pattern can be another.", "It is an altermagnet, of d-wave type. No translation or inversion takes one spin's atoms to the other's, but a twofold screw rotation does. So the two spins' bands are split, with a sign that changes across two surfaces through Γ. Of the orders that were searched, the best that isn't an altermagnet lies within 1 meV per Os of it, which is too close to rank. That compares the best order of each sort on the structure and k-points of the search's rougher runs, and so leaves out what each gains by relaxing. The two oppose about the same shares of the near pairs of spins, so a list of orders by those shares may show them as one. An order that alternates from cell to cell is no altermagnet. For each of the 7 distinct ways to double the cell, the one that is most like this order was also run, with no atom moved from this order's own relaxed structure. The lowest of those, which alternates across the (110) planes, lies within 1 meV per Os of it, which is too close to rank. The energy that is given for the best other order counts the lowest of the doubled cells too.", "The splittings leave out spin–orbit coupling, and are between each band and the same band of the other spin at its k-point. The largest splitting found in the top 1 eV of the filled states is 0.052 eV, between −0.43 and −0.38 eV from the valence top, at a point near k = (0.33, 0.14, −0.73). Bands are paired in order of energy, which understates a splitting where they cross. Here k is in the reciprocal axes of the conventional cell. Spin–orbit coupling can quench or turn the moments of Os, so the real order is unsure.", "The remaining notes are on the crystal's structure and ground state.", "Without a U, the gap in r²SCAN of a compound with moments on an open d shell can be several times too narrow."]}, "run_times": {"this_property": ["r²SCAN single point, 8 runs (spin-polarised): from 16 s (20 atoms, 64 k-points) to 44 s (40 atoms, 32 k-points) on 16 vCPUs (AMD EPYC), summing to 4.3 min."]}}